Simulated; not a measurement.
{"formula": "SrBi2Cu2O4Te2", "space_group": "I4/mmm", "property": "Bader charges", "method": {"name": "r²SCAN+rVV10, with Bader's analysis of the density", "program": "our DFT code", "known_error": "In our tests on over 100 crystals, our DFT code's and VASP's mean charges of an element differed by 0.01 e in the median, and by about 0.3 e at most, in perchlorates, where our DFT code's match a calculation with all the electrons."}, "notes": ["A Bader charge is not an oxidation state: in a salt it's usually smaller, and in an alloy it also counts how the atoms share the space.", "Our own script averages the atoms' charges, and gives any maximum of the density on a bond between two like atoms of a non-metal or metalloid to those atoms.", "Electrons between the atoms, as in an electride, count as an atom's unless the density has a maximum there.", "The values leave out spin–orbit coupling."], "structure": {"cell": {"a": 3.905, "c": 28.198}, "sites": [["Sr", "2a", 0, 0, 0], ["Bi", "4e", 0, 0, 0.4077], ["Cu", "4d", 0, 0.5, 0.25], ["O", "8g", 0, 0.5, 0.0579], ["Te", "4e", 0, 0, 0.1895]], "relaxed_in": "r²SCAN+rVV10", "starting_structure": "a calculated one from the Alexandria database"}, "values": {"mean_charges_e": {"Sr": 1.63, "Bi": 1.78, "Cu": 0.21, "O": -1.25, "Te": -0.3}, "mean_basin_volumes_Å3": {"Sr": 15.7, "Bi": 22.6, "Cu": 13.9, "O": 14.7, "Te": 33.8}}, "ground_state": {"method": "r²SCAN+rVV10", "program": "our DFT code", "energy_above_hull_meV_per_atom": 77, "magnetic_order": "none"}, "run_times": {"this_property": ["Our DFT code, r²SCAN+rVV10 single point with Bader charges (11 atoms, 400 k-points): 28 s on 4 vCPUs (AMD EPYC)."]}}